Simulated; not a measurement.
{"formula": "NaPd3Sn2", "space_group": "P6mm", "property": "orbital make-up of the electronic states", "method": {"name": "r²SCAN, with Löwdin's projections of the states", "program": "our DFT code", "known_error": "In our tests on 61 crystals, our DFT code and VASP agreed within 0.05 eV on a centre and 1 point on a share nine times in ten, but another choice of orbitals often changes a share by 10 to 60% of itself, and typically moves a centre by 0.1 eV, or by 0.3 for an early metal's d and 0.7 for a metal's p."}, "notes": ["Our DFT code projects the states on free atoms' orbitals, made orthogonal by Löwdin's method, and our own script averages over energy, so counts and shares are approximate.", "A shell's centre is the mean energy of the middle 80% of its filled states, over all its element's atoms, and its marks are the means around their 10% and 90% points. Its count includes its share of the bonds, so a formally empty shell has one too.", "Energies are from the Fermi level, and states are counted down to −12 eV, or −17 for Sn 5s and Sn 5p. A shell may have gaps between its marks, so its centre is a mean and needn't be a level. Weight in a distant band can pull a mark far out, and the centre too.", "Densities of states are of both spins, and are converged to about 5%, except beside narrow peaks and in dips. Those at the Fermi level are averaged over about 0.1 eV, so beside a steep edge they take in its tail.", "The rest of the states lies in shells that aren't named, such as most elements' outer s, or in no orbital, as between the atoms. Most metals' empty p shells aren't projected on, so their neighbours' counts and shares take in part of that weight.", "These states are calculated without spin–orbit coupling, which would split Sn 5p."], "caution": "The crystal's structure or ground state is in some doubt; see the notes after the results.", "structure": {"cell": {"a": 5.753, "c": 4.272}, "sites": [["Na", "1a", 0, 0, 0], ["Pd", "3c", 0.5, 0, 0.2193], ["Sn", "2b", "1/3", "2/3", 0.7181]], "relaxed_in": "r²SCAN", "starting_structure": "a calculated one from the Materials Project"}, "values": {"filled_shells": {"Pd 4d": {"electrons_per_atom": 9.4, "centre_eV": -3.13, "lower_mark_eV": -4.7, "upper_mark_eV": -1.8}, "Sn 5s": {"electrons_per_atom": 1.4, "centre_eV": -7.98, "lower_mark_eV": -9.7, "upper_mark_eV": -2.8}, "Sn 5p": {"electrons_per_atom": 2.7, "centre_eV": -3.3, "lower_mark_eV": -6.1, "upper_mark_eV": -0.6}}, "states_at_the_fermi_level_per_eV_per_atom": 0.51, "mean_states_per_eV_per_atom_in_ranges_from_the_fermi_level": {"−1.5 to 0 eV": 0.41, "−0.3 to 0 eV": 0.35, "0 to 0.3 eV": 0.34, "0 to 1.5 eV": 0.3}, "shares_at_the_fermi_level_percent": {"Pd 4d": 45, "Sn 5p": 43, "Sn 5s": 3, "the rest": 9}, "states_at_the_fermi_level_per_eV_per_atom_of_its_element": {"Pd 4d": 0.46, "Sn 5s": 0.049, "Sn 5p": 0.65}}, "ground_state": {"method": "r²SCAN", "program": "our DFT code", "energy_above_hull_meV_per_atom": 0, "magnetic_order": "none"}, "notes_on_the_results": {"notes": ["Within 1.5 eV of the Fermi level the density of states, per eV and atom and averaged over about 0.1 eV, is highest (0.73) at −1.35 eV. Within 1.5 eV of the Fermi level it is lowest (0.21) at −0.35 eV.", "The remaining notes are on the crystal's structure and ground state.", "Learned potentials relaxed some other structures of this formula and put them higher, and DFT didn't calculate them, so one may still be lower."]}, "run_times": {"this_property": ["Our DFT code, r²SCAN single point with density of states (6 atoms, 392 k-points, 2,535-point k-mesh for the density of states): 53 s on 4 vCPUs (Intel Xeon)."]}}